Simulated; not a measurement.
{"formula": "Bi3SbTe6", "space_group": "R-3m", "property": "electronic permittivity and Born charges", "method": {"name": "HSE06 perturbation theory, with the ions held, on the structure from r²SCAN+rVV10", "program": "dft", "known_error": "In our tests of HSE06 on 19 crystals without moments, the electronic permittivity was typically 2% from the measured one, and at worst 35% too low."}, "notes": ["The structure's stability wasn't tested in HSE06.", "The remaining notes are on the crystal's structure and ground state.", "The ground state's band edges weren't searched for again with spin–orbit coupling, so its gap with that may be too wide. The ground state's two gaps alone don't show whether spin–orbit coupling has inverted the bands.", "Without spin–orbit coupling, the gap in r²SCAN+rVV10 of a compound of Pb, Bi or Po can be far wider than the real one, as it is in PbTe and Bi₂Te₃.", "With spin–orbit coupling a gap in r²SCAN+rVV10 is usually too narrow, unless the bands are inverted, so it needn't be nearer the real one than the gap without."], "caution": "Some of these results are doubtful; see the notes after them.", "structure": {"cell": {"a": 8.737, "c": 31.327}, "sites": [["Bi", "18h", 0.1659, 0.8341, 0.7316], ["Sb", "6c", 0, 0, 0.3972], ["Te", "3a", 0, 0, 0], ["Te", "6c", 0, 0, 0.2126], ["Te", "9e", 0.5, 0, 0], ["Te", "18h", 0.162, 0.838, 0.5481]], "relaxed_in": "r²SCAN+rVV10", "starting_structure": "an ordered model of a disordered alloy, made by putting other elements into a structure from the Materials Project or the Crystallography Open Database and relaxing it with the learned potential PET-OMat"}, "values": {"electronic_permittivity": null, "refractive_index": null, "principal_refractive_indices": null, "birefringence": null, "reflectance_below_the_gap": null, "electronic_polarisability_Å3_per_formula_unit": null, "electronic_permittivity_tensor": null, "born_charges_e": null}, "ground_state": {"method": "r²SCAN+rVV10", "program": "dft", "energy_above_hull_meV_per_atom": 0, "magnetic_order": "none"}, "notes_on_the_results": {"notes": ["The numbers that follow are only as calculated, and are too unsure to count as results. The response to a field didn't converge with the k-points of our usual mesh, and no finer one was run.", "Electronic permittivity ε∞, with the ions held: 23.17 in the plane of a and b and 13.97 along c, with a mean of 20.10. Well below the gap and above the vibrations, the mean gives a refractive index of 4.483, and the birefringence is 1.076, with the lower index for a field along c.", "Born charges in e, as means over directions: Bi +6.49 (principal values +3.15, +7.66 and +8.66), Sb +6.86 (principal values +3.67, +8.46 and +8.46), Te1 −5.82 (principal values −6.57, −6.57 and −4.30), Te2 −3.51 (principal values −4.61, −4.61 and −1.31), Te3 −5.99 (principal values −7.06, −6.49 and −4.41), Te4 −3.65 (principal values −5.29, −4.63 and −1.01).", "Where the gap without exact exchange is narrow or closed, as it is here, HSE06's electronic permittivity can be far off.", "Spin–orbit coupling more than halves the gap in r²SCAN+rVV10, so these values, which leave it out, may be far off."]}, "run_times": {"this_property": ["HSE06 single point (20 atoms, 16 k-points): 39 s on 16 vCPUs (AMD EPYC).", "HSE06 DFPT permittivity and Born charges with their ground state (20 atoms, 16 k-points): 24 min on 32 vCPUs (AMD EPYC).", "Together these used 13 vCPU-hours."]}}